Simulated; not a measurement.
{"formula": "Ti4O5", "space_group": "I4/m", "property": "refractive index and optical absorption", "method": {"name": "r²SCAN+U by independent particles, moved to HSE06's gap, without excitons, local fields, phonons or spin–orbit coupling", "program": "dft", "known_error": "We have no test on magnets, and in our tests on 54 other crystals with direct gaps over 1.2 eV, it missed the refractive index measured below the gap by 3% on average."}, "notes": ["In a magnet one shift for all transitions is crude, and those within an ion's own shell, which colour many such crystals, are missing. Its magnetic order, with its orbitals, has less symmetry than the given structure, and so adds to any difference between polarisations. Domains, or warmth, would average that part out.", "HSE06 can hold up moments and open a false gap in a compound that is really a metal, as many with one d electron or a mixed valence are.", "The onsets share the error of HSE06's gap. In our tests on seven magnetic oxides of Ti or V, HSE06's gap was 0.9 to 2.2 eV wider than the measured one.", "Coordinates of k are in the reciprocal axes of the conventional cell.", "The remaining notes are on the crystal's structure and ground state.", "r²SCAN+U can choose the wrong magnetic order, or give one to a crystal that really has none.", "A U can give moments to a compound with one d electron that really has none, as it does the metal SrVO₃, and VO₂, whose ions really pair."], "caution": "Some of these results are doubtful; see the notes after them.", "values": {"refractive_index_at_long_wavelengths": 3.17, "electronic_permittivity": 10.3, "refractive_index_at_589_nm": 3.81, "refractive_index_at_589_nm_by_polarisation": {"across c": 3.8, "along c": 3.44}, "birefringence_at_long_wavelengths": 1.209, "birefringence_at_589_nm": 0.867, "abbe_number": null, "onset_of_direct_absorption_at_1_per_μm_eV": 1.53, "onset_above_band_gap_eV": 0.46, "onset_of_direct_absorption_at_10_per_μm_eV": 1.63, "direct_absorption_at_589_nm_per_μm": 38, "efficiency_of_an_ideal_solar_cell_0.5_μm_thick_by_direct_absorption_percent": 19.8}, "structure": {"cell": {"a": 6.704, "c": 4.228}, "sites": [["Ti", "8h", 0.1055, 0.2852, 0], ["O", "2a", 0, 0, 0], ["O", "8h", 0.187, 0.59, 0]], "relaxed_in": "r²SCAN+U (U = 1.4 eV on Ti)", "starting_structure": "a calculated one from the Materials Project"}, "ground_state": {"method": "r²SCAN+U", "program": "dft", "energy_above_hull_meV_per_atom": 10, "magnetic_order": "antiferromagnetic"}, "notes_on_the_results": {"notes": ["Every transition is moved up by 0.49 eV, which makes the least direct gap 1.53 eV, as in HSE06. The band gap in HSE06 is 1.08 eV, and without phonons nothing is absorbed between the two.", "The transition across r²SCAN+U's least direct gap, at the zone-boundary point k = (0.5, 0.5, 0), is allowed: its Kane energy 2|p|²/m is 1.2 eV, as a mean over polarisations (1.9 across c and 0.00 along c).", "Some polarisation reaches 1 per μm at 1.53 eV, and at 1.69 eV all of them do, a spread of 0.16 eV. By axis, it is first reached at 1.53 eV across c and 1.69 eV along c.", "Up to 9 eV, the mean ε₂, smoothed, has a peak of 16 at 2.1 eV.", "Light of 589 nm lies above the direct gap, so the index there is the real part of a complex one, which we haven't tested and which can change fast with the wavelength. The mean index doesn't rise from 656 nm to 486, where it is 4.27 and 2.81, so it has no Abbe number.", "The mean indices, the absorption, its onsets and the efficiency are from n and k averaged over the three principal polarisations, whose permittivities are the eigenvalues of the complex tensor. The electronic permittivity is the mean of those eigenvalues in the static limit, and so needn't be the mean index squared. At 589 nm the three polarisations have indices of 3.44, 3.63 and 4.36, and coefficients 4πk/λ of 5.4, 15 and 93 per μm. The principal polarisations aren't all linear here, so their indices differ from those of linear ones, which give the birefringence. The calculated state has less symmetry than the space group, so the principal polarisations aren't those that the space group singles out, and this spectrum is that of one domain. A figure across c is from ε averaged over that plane. The onsets that are given for single polarisations are for linear ones, which needn't be these. Where the polarisations differ much, a real film or powder can be far from their mean, depending on its grains' size and orientation. Strong transitions at lower photon energies push at least one polarisation's ε₁ near or below zero there. Local fields and those transitions' lifetimes would move and weaken that resonance, so the values at this wavelength are only rough.", "Sunlight (AM1.5G) offers 44.7 mA/cm² above the band gap of 1.08 eV, of which a film 500 nm thick on a mirror, with no reflection at its front, absorbs 27.9. With only the radiative loss of a perfect absorber with that gap, a film's efficiency would be 19.8%. That counts only direct absorption. With so indirect a gap a real film also absorbs with a phonon's help, as silicon does, and could be far more efficient.", "The order of its spins splits polarisations that the given structure makes alike, so the spread of the onsets is unsure, and the birefringence may owe something to that order.", "The remaining notes are on the crystal's structure and ground state.", "The lowest calculated mixture of competing phases rests on the fitted energy of Ti, with which that metal's compounds are usually off by 0.1 eV for each of its atoms, and seldom by over 0.3. Alloys and other metal-rich compounds of Ti are left out in r²SCAN+U, and one of them might lower the mixture.", "In its magnetic order, a distortion strains the crystal by up to 1.7% and shifts atoms by up to 0.03 Å, which is averaged out in the structure that is given."]}, "run_times": {"this_property": ["HSE06 single point with band energies, 2 runs (9 atoms, 75 k-points, bands at 9 k-points, spin-polarised): 2.0 to 3.0 min each on 16 vCPUs.", "PBEsol+U single point, 2 runs (9 atoms, 36 k-points, spin-polarised): 5 to 10 s each on 4 vCPUs (AMD EPYC).", "PBEsol+U search for the lowest filling of the orbitals (9 atoms, 36 k-points, spin-polarised, light settings): 22 s on 4 vCPUs (AMD EPYC).", "r²SCAN+U single point with independent-particle optics, 2 runs (9 atoms, 384 k-points, spin-polarised): 75 s (1 k-point for the optics, 32 empty bands) and 11 min (44 empty bands) on 16 vCPUs (Intel Xeon).", "Together these used 4.7 vCPU-hours."]}}